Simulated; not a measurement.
{"property": "formation energy and charge levels of a defect in a 2D semiconductor or insulator", "host": "monolayer MoTe₂ (2H)", "formula": "MoTe2", "defect": "Ta on a site of Mo", "symbol": "Ta_Mo", "series": ["Atoms on a site of Mo, in monolayer MoTe₂, with what is put in changing", "Monolayers with Ta on the site of a cation, with the host changing"], "method": "Plane-wave PAW DFT in our DFT code, on a free-standing monolayer that repeats only in its plane, with no symmetry and no vibrations. r²SCAN+rVV10 made 63 rough relaxations in a cell of 36 sites at one k-point, from different sites, remade bonds, random moves and net spins, and from the lowest neutral shapes among 120 relaxations in the learned potential PET-MAD and in another. r²SCAN+rVV10 relaxed the lowest few at each charge in the main cell of 108 sites at Γ, and HSE06, which has no dispersion here, relaxed the lowest few of those, and each charge's shape at the next. r²SCAN+rVV10 also tried HSE06's lowest. rev-vdW-DF2 relaxed only r²SCAN+rVV10's lowest, or failing that HSE06's. Each of these three functionals has its own lattice, which is held. Forces were brought under 0.025 eV/Å. The charges from −2 to +2 were tried. The screened hybrid is a single point on HSE06's structure. It is r²SCAN with a share of exact exchange that follows the sheet's calculated screening, from 5% at short range to 100% at long range. Spin–orbit coupling is only in the values that name it, which are single points with any moment along the normal. Each listed charge's lowest state in the main cell was tested by our DFT code's search for lower electronic states. A charged cell is corrected to a lone defect by our own form of the dielectric-slab correction (after Komsa and others, Phys. Rev. X 4, 031044), with r²SCAN+rVV10's static polarisabilities and the far atoms' potentials.", "lab_check_and_known_error": "This kind missed its lab check for levels, sites and ionisation energies, and passed it for the type of doping. The levels were measured by tunnelling in Mo and W dichalcogenides on substrates, while these sheets are free, and are themselves uncertain by 0.1 to 0.35 eV. With spin–orbit shifts added, HSE06's one-electron levels missed 21 measured depths by 0.30 eV on average (14% of the gap, against a mark of 10%), mostly by being shallower, and ordered 87% of clearly different pairs rightly. Its charge transition levels missed 12 by 0.29 eV (15%), the screened hybrid's by 0.27 (14%), and both ordered only 55% rightly. HSE06 had the measured type of doping in 24 of 26 cases, and the site, shape or spin in 10 of 14, some of them measured on thicker crystals, and two hosts' ionisation energies missed by 3% on average. Before doubtful measurements were set aside those were 25 of 29, 10 of 15 and, for three hosts, 6%. No formation energy was checked against a measurement. In r²SCAN+rVV10, and mostly in Mo and W dichalcogenides, a cell about twice as large moved formation energies and levels by 0.02 eV on average (under 1% of the mean energy or gap), though a shallow carrier's can move by 0.2. In that functional VASP repeated 49 formation energies to 0.02 eV on average (0.7% of their mean size), and 99 levels to under 0.01 eV (0.3% of the gap). In 59 cases from across this kind, a search with three times the starts found an HSE06 state that was over 0.1 eV lower (4% of a typical gap) at 10 of 195 charges, by up to 0.85 eV, though at none in a Mo or W dichalcogenide.", "definitions": "A defect counts as named while its guests stay near their sites and no other atom leaves its own by most of a bond. Other defects of the same atoms, such as swaps, weren't searched in full. Charge transition levels are thermodynamic, between the lowest shapes and spins found at each charge, and include the weakly screened energy of charging a sheet in vacuum. Of the band gaps, only the screened hybrid's and G₀W₀'s have that energy too, so a level just beyond another method's edge (a negative depth) can be inside a free sheet's gap. The screened hybrid's depths can be a few tenths of an eV too large, as its gap is mostly wider than G₀W₀'s and lacks spin–orbit coupling. A substrate or a dielectric would narrow the gap, and make donors and acceptors shallower. A carrier spreads over the cell if its mean weight on the outer half of the atoms is over 60% of that on all. A charge that is only such a carrier isn't counted, and a method that doesn't hold a charge has no value for its levels. A defect that is positive at mid-gap acts as a donor, and one that is negative as an acceptor, while a neutral one may still be a deep trap. There two charges are given where a level lies within 0.1 eV, and a neutral defect's spread carrier counts as given up. The screening length is 2π times the in-plane polarisability. One-electron levels are Kohn–Sham eigenvalues above that method's valence band, aligned by the far atoms with no charge correction. They're among the ten bands on either side of the last filled one, less those that spread over the cell. Without spin or spin–orbit coupling each holds two electrons. HSE06's solid reservoirs have r²SCAN+rVV10's cells, which are scaled to its own minimum unless they hold layers, chains or molecules. In a limit that is rich in one of the host's elements, the monolayer sets the other's, and no further compound is considered. A method in which the monolayer is unstable against its elements has no such limits. Heights count from the bent sheet, and nearest atoms are in Å from the defect's middle, with z along the normal. Moments are Hirshfeld's. A small v is a vacancy.", "notes": ["At the charge +2, HSE06 didn't hold a further hole at the defect.", "In r²SCAN+rVV10 the level to the charge -2 lies well inside the conduction band, and isn't listed.", "In the screened hybrid the charge +1 is stable over less than 0.15 eV, which is within the method's error."], "host_values": {"lattice_constants_Å": {"HSE06": [3.512], "r²SCAN+rVV10": [3.54], "rev-vdW-DF2": [3.538]}, "bonds_in_HSE06_Å": {"Mo–Te": [2.7]}, "band_gap_eV": {"HSE06": 1.57, "screened hybrid": 1.9, "r²SCAN+rVV10": 1.17, "rev-vdW-DF2": 1.11, "r²SCAN+rVV10 with spin–orbit coupling": 1.04, "G₀W₀ from r²SCAN, on HSE06's structure": 1.67}, "valence_band_from_the_vacuum_eV": {"HSE06": -5.22, "screened hybrid": -5.4, "r²SCAN+rVV10": -5.08, "rev-vdW-DF2": -5.08, "r²SCAN+rVV10 with spin–orbit coupling": -4.95}, "static_screening_length_in_r²SCAN+rVV10_Å": 67.6, "carriers_trapped_by_the_perfect_sheet": {"about": "In the same cells and methods, the sheet with no defect was searched for a pair of holes or of electrons that traps itself, from joined atoms and broken bonds, and in HSE06 for a single carrier, from a few distortions. A positive depth means that they are lower trapped than in the band, and a negative one that the state is metastable. No barrier to trapping was calculated, and none of this was checked against a measurement.", "states": [{"carriers": "an electron", "structure_in_HSE06": "No bond is made or broken. The largest moment is 0.78 μB, on Mo.", "transition": "(0/-1)", "below_the_conduction_band_eV": {"HSE06": -0.06, "screened hybrid": 0.02}}, {"carriers": "two electrons", "structure_in_HSE06": "No bond is made or broken. The largest moment is 0.80 μB, on Mo.", "transition": "(0/-2)", "below_the_conduction_band_eV": {"HSE06": -0.33, "screened hybrid": -0.24}}]}, "formation_energy_eV_per_formula_unit": {"HSE06": -1.0, "r²SCAN+rVV10": -0.66, "rev-vdW-DF2": -0.53}}, "formation_energy_when_neutral_eV": {"from bcc Ta and bcc Mo": {"HSE06": -0.24, "r²SCAN+rVV10": -0.16, "rev-vdW-DF2": -0.07}, "on the two limits": "They are lower bounds, since a guest's own compounds with the host's elements may form first, which can raise them by several eV.", "Mo-rich, with Ta from bcc Ta": {"HSE06": -0.24, "r²SCAN+rVV10": -0.16, "rev-vdW-DF2": -0.07}, "Te-rich, with Ta from bcc Ta": {"HSE06": -1.24, "r²SCAN+rVV10": -0.82, "rev-vdW-DF2": -0.6}}, "charge_with_the_Fermi_level_at_mid_gap": {"HSE06": "-1", "screened hybrid": "-1", "r²SCAN+rVV10": "-1", "rev-vdW-DF2": "-1"}, "charges_stable_within_the_gap": {"HSE06": [0, -1], "screened hybrid": [1, 0, -1]}, "charge_transition_levels": [{"transition": "(+1/0)", "caution": "Some of these results are doubtful; see the notes after them.", "from_the_vacuum_eV": {"HSE06": -5.4, "screened hybrid": -5.33, "r²SCAN+rVV10": -5.28, "rev-vdW-DF2": -5.29, "r²SCAN+rVV10 with spin–orbit coupling": -5.16}, "above_the_valence_band_eV": {"HSE06": -0.18, "screened hybrid": 0.07, "r²SCAN+rVV10": -0.21, "rev-vdW-DF2": -0.21, "r²SCAN+rVV10 with spin–orbit coupling": -0.22}, "below_the_conduction_band_eV": {"HSE06": 1.75, "screened hybrid": 1.83, "r²SCAN+rVV10": 1.38, "rev-vdW-DF2": 1.31, "r²SCAN+rVV10 with spin–orbit coupling": 1.25}, "notes_on_the_results": {"caution": ["The defect overlaps its images, so this value depends on the cell's size. In r²SCAN+rVV10 it moves by -0.13 eV from Γ to the zone's boundary."]}}, {"transition": "(0/-1)", "from_the_vacuum_eV": {"HSE06": -4.72, "screened hybrid": -4.69, "r²SCAN+rVV10": -4.7, "rev-vdW-DF2": -4.73, "r²SCAN+rVV10 with spin–orbit coupling": -4.63}, "above_the_valence_band_eV": {"HSE06": 0.5, "screened hybrid": 0.71, "r²SCAN+rVV10": 0.37, "rev-vdW-DF2": 0.35, "r²SCAN+rVV10 with spin–orbit coupling": 0.32}, "below_the_conduction_band_eV": {"HSE06": 1.07, "screened hybrid": 1.19, "r²SCAN+rVV10": 0.8, "rev-vdW-DF2": 0.76, "r²SCAN+rVV10 with spin–orbit coupling": 0.72}}], "agreement_of_the_methods": "HSE06, r²SCAN+rVV10 and rev-vdW-DF2 agree on the sign of the formation energy from the elements, and span 0.17 eV, or 71% of the largest. HSE06, screened hybrid, r²SCAN+rVV10 and rev-vdW-DF2 agree on its charge at mid-gap. From the vacuum, the 4 functionals' (+1/0) levels span 0.12 eV, or 8% of HSE06's gap. From the vacuum, the 4 functionals' (0/-1) levels span 0.04 eV, or 3% of HSE06's gap.", "states": [{"charge": 1, "method": "HSE06", "net_spin_μB": 0, "structure": "One Ta lies 0.11 Å sideways from a site of Mo, with 6 Te at 2.72 (×2) and 2.78 (×4) Å and 6 Mo at 3.37 (×2), 3.54 (×2) and 3.70 (×2) Å.", "Bader_charges_e": ["Ta +1.31"], "one_electron_levels_in_the_gap_eV": {"HSE06": ["0.27: empty, 62% on Mo, 31% on Te, 7% on Ta"], "r²SCAN+rVV10 with spin–orbit coupling": ["0.06 (×2): empty"]}, "charge_correction_eV": 0.62, "nearest_atoms": ["Ta 0.00 0.00 0.00", "Te 1.70 -0.98 1.88", "Te 1.70 -0.98 -1.88", "Te -0.09 2.13 1.78", "Te -0.09 2.13 -1.78", "Te -1.89 -0.99 1.78", "Te -1.89 -0.99 -1.78", "Mo 1.62 -2.96 0.00", "Mo 3.37 0.08 0.00", "Mo -1.83 -3.04 0.00", "Mo 1.72 3.10 0.00", "Mo -3.70 0.00 0.00", "Mo -1.85 3.21 0.00"]}, {"charge": 0, "method": "HSE06", "net_spin_μB": 1, "structure": "One Ta lies 0.07 Å sideways from a site of Mo, with 6 Te at 2.74 (×2) and 2.77 (×4) Å and 6 Mo at 3.45 (×2), 3.55 (×2) and 3.66 (×2) Å.", "largest_moments_μB": ["Mo 0.38", "Mo 0.38", "Mo 0.08", "Mo 0.08", "Ta 0.08", "Mo 0.08", "Mo -0.05"], "Bader_charges_e": ["Ta +1.33"], "one_electron_levels_in_the_gap_eV": {"HSE06": ["1.45: up, empty, 75% on Mo, 24% on Te", "0.51: down, empty, 61% on Mo, 29% on Te, 11% on Ta"], "r²SCAN+rVV10 with spin–orbit coupling": ["0.11: empty"]}, "nearest_atoms": ["Ta 0.00 0.00 0.00", "Te 1.75 -1.01 1.85", "Te 1.75 -1.01 -1.85", "Te -0.06 2.11 1.79", "Te -0.06 2.11 -1.79", "Te -1.86 -1.01 1.79", "Te -1.86 -1.01 -1.79", "Mo 1.70 -3.01 0.00", "Mo 3.45 0.04 0.00", "Mo 1.73 3.10 0.00", "Mo -1.82 -3.05 0.00", "Mo -1.82 3.17 0.00", "Mo -3.66 -0.01 0.00"]}, {"charge": -1, "method": "HSE06", "net_spin_μB": 0, "structure": "One Ta lies on a site of Mo, with 6 Te at 2.75 Å and 6 Mo at 3.54 Å.", "Bader_charges_e": ["Ta +1.31"], "one_electron_levels_in_the_gap_eV": {"HSE06": ["0.09 (×2): filled, 71% on Mo, 24% on Te, 5% on Ta"], "r²SCAN+rVV10 with spin–orbit coupling": ["0.09 (×2): filled"]}, "charge_correction_eV": 0.65, "nearest_atoms": ["Ta 0.00 0.00 0.00", "Te 0.00 2.07 1.81", "Te -1.80 -1.04 1.81", "Te 0.00 2.08 -1.81", "Te 1.80 -1.04 -1.81", "Te -1.80 -1.04 -1.81", "Te 1.80 -1.04 1.81", "Mo -1.77 3.07 0.00", "Mo 1.78 -3.06 0.00", "Mo 3.54 -0.01 0.00", "Mo 1.76 3.07 0.00", "Mo -1.78 -3.06 0.00", "Mo -3.55 -0.01 0.00"]}], "run_times": ["r²SCAN+rVV10 single point in our DFT code (36 atoms): 14 s on 4 vCPUs (AMD EPYC).", "r²SCAN+rVV10 rough relaxations of the search, up to eight in turn, in our DFT code, 17 runs (36 atoms): 40 to 3,331 s each on 4 vCPUs (AMD EPYC, Intel Xeon).", "relaxations with a learned potential, and not DFT (36 atoms): 2 s on one shared H100.", "relaxations with the learned potential PET-MAD, and not DFT (36 atoms): 35 s on 16 vCPUs (Intel Xeon).", "r²SCAN+rVV10 single point in our DFT code, 5 runs (108 atoms): 43 to 145 s each on 16 vCPUs (AMD EPYC).", "r²SCAN+rVV10 relaxation in our DFT code, 10 runs (108 atoms): 75 to 1,079 s each on 16 vCPUs (AMD EPYC, Intel Xeon).", "HSE06 single point in our DFT code (108 atoms): 14 s on one H100.", "HSE06 relaxation in our DFT code, 3 runs (108 atoms): 13 to 24 s each on one H200.", "HSE06 relaxation in our DFT code, 2 runs (108 atoms): 23 to 39 s each on one H100.", "HSE06 search for a lower electronic state in our DFT code, 3 runs (108 atoms): 51 to 125 s each on one H200.", "r²SCAN+rVV10 search for a lower electronic state in our DFT code, 3 runs (108 atoms): 279 to 1,037 s each on 16 vCPUs (AMD EPYC).", "screened hybrid single point in our DFT code (108 atoms): 31 s on one H200.", "screened hybrid single point with a search for a lower electronic state in our DFT code (108 atoms): 61 s on one H100.", "rev-vdW-DF2 single point in our DFT code (108 atoms): 26 s on 16 vCPUs (AMD EPYC).", "rev-vdW-DF2 relaxation with a search for a lower electronic state in our DFT code, 3 runs (108 atoms): 41 to 192 s each on 16 vCPUs (AMD EPYC).", "r²SCAN+rVV10 spin–orbit single point in our DFT code (108 atoms): 15 s on one H200.", "r²SCAN+rVV10 spin–orbit single point with a search for a lower electronic state in our DFT code, 3 runs (108 atoms): 25 to 55 s each on one H200.", "screened hybrid single point with a search for a lower electronic state in our DFT code, 2 runs (108 atoms): 53 to 135 s each on one H200."]}